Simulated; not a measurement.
{"formula": "ScSbTe3", "space_group": "Pnma", "property": "relaxed structure and formation energy", "method": {"name": "r²SCAN+rVV10", "program": "dft", "known_error": "On crystals of molecules or chains in our tests, it missed measured formation enthalpies by 0.07 eV per atom and volumes by 3% on average. Its competing phases and elements may have used one too. Put on one zero, their energies agreed within 0.13 meV per atom in nine of ten, but about one magnetic run in fifty ended in another state."}, "notes": ["A learned potential took the relaxation's first steps, and DFT finished it. No distortion of lower symmetry was looked for, except any that an order of spins or orbitals brings, so the crystal may be unstable against one.", "The values with spin–orbit coupling rest on a further run, with no atom moved. All the others leave it out.", "The hull is built from a list of measured and predicted phases of these elements, in the same method. Most of those were relaxed by a learned potential and then loosely by DFT, which in a few left the potential's cell as it was.", "In our tests the cohesive energies of 22 transition metals missed by 0.4 eV per atom on average, and a compound carries its elements' errors in proportion.", "A label such as Te1 counts that element's sites, in the structure's order.", "The formation energy is relative to hcp Sc (ferromagnetic in r²SCAN+rVV10, unlike the real metal; the moments lower that metal by about 40 meV per Sc atom), rhombohedral Sb and trigonal Te.", "Our list of phases has no other structure of this formula, so none was compared.", "Without spin–orbit coupling, a narrow gap in r²SCAN+rVV10 of a compound of Sb, Te, Hg or Tl can be too wide as well as too narrow.", "With spin–orbit coupling a gap in r²SCAN+rVV10 is usually too narrow, so it needn't be nearer the real one than the gap without."], "caution": "Some of these results are doubtful; see the notes after them.", "values": {"formation_energy_eV_per_atom": -0.764, "energy_above_hull_meV_per_atom": 21, "cohesive_energy_eV_per_atom": 3.67, "band_gap_eV": 0.86, "gap_is_direct": false, "least_direct_gap_eV": 0.89, "density_g_per_cm3": 5.62, "volume_Å3_per_atom": 32.45, "magnetic_order": "none", "formation_energy_with_spin_orbit_eV_per_atom": -0.755, "band_gap_with_spin_orbit_eV": 0.7, "least_direct_gap_with_spin_orbit_eV": 0.73, "dimensions_of_bonding": 1, "is_polar": false, "nearest_neighbours_Å": {"Sc–Te": 2.84, "Sb–Te": 2.88}, "neighbours": {"Sc": "6 Te at 2.84 to 3.00 Å [ScTe₆ octahedron, angles 83 to 96°]", "Sb": "6 Te (3 at 2.88, 1 at 3.49 and 2 at 3.50 Å) [SbTe₃ trigonal pyramid]", "Te1": "3 Sb (1 at 2.88 and 2 at 3.50 Å) and 2 Sc at 3.00 Å", "Te2": "2 Sb at 2.88 Å and 1 Sc at 2.94 Å", "Te3": "3 Sc (1 at 2.84 and 2 at 2.89 Å) and 1 Sb at 3.49 Å"}, "shortest_distances_of_other_pairs_Å": {"Sc–Sc": 3.96}, "lowest_mixture_of_other_formulas": [{"formula": "Sb2Te3", "space_group": "R-3m", "share_of_atoms": 0.5, "formation_energy_eV_per_atom": -0.128, "structure_is_from": "the Materials Project"}, {"formula": "Sc2Te3", "space_group": "Fddd", "share_of_atoms": 0.5, "formation_energy_eV_per_atom": -1.442, "structure_is_from": "the Materials Project"}], "energy_above_that_mixture_meV_per_atom": 21}, "structure": {"cell": {"a": 10.54, "b": 4.187, "c": 14.708}, "sites": [["Sc", "4c", 0.1518, 0.25, 0.0357], ["Sb", "4c", 0.047, 0.25, 0.6447], ["Te", "4c", 0.1666, 0.25, 0.4688], ["Te", "4c", 0.2885, 0.25, 0.2102], ["Te", "4c", 0.4944, 0.25, 0.6212]], "relaxed_in": "r²SCAN+rVV10", "before_relaxation": {"source": "a calculated one from the Alexandria database", "space_group": "Pnma", "cell": {"a": 10.672, "b": 4.233, "c": 14.802}, "sites": [["Sc", "4c", 0.1508, 0.25, 0.034], ["Sb", "4c", 0.0473, 0.25, 0.6413], ["Te", "4c", 0.1685, 0.25, 0.4658], ["Te", "4c", 0.2892, 0.25, 0.2071], ["Te", "4c", 0.4914, 0.25, 0.6217]]}}, "notes_on_the_results": {"notes": ["Through its 6 Te, Sc shares edges with 4 Sc and 3 Sb, and corners with 5 Sb. Through its 6 Te, Sb shares edges with 3 Sc and 4 Sb, and corners with 5 Sc.", "The strongest bonds, judged by their lengths, form chains, and the shortest contact between those is Sb–Te at 3.49 Å.", "No moments survive from a start with parallel spins.", "The band gap is indirect, from a point near k = (0.33, 0, 0) to Γ. At their nearest, the two edges' k-points lie 0.20 Å⁻¹ apart. The least direct gap lies at a point near k = (0.27, 0, 0). Here k is in the reciprocal axes of the conventional cell.", "Its band edges weren't searched for again with spin–orbit coupling, so its gap with that may be too wide."]}, "run_times": {"relaxation_and_ground_state": ["The learned potential PET-MAD, first guess at the structure, which DFT may not use (20 atoms): 15 s on 4 vCPUs (AMD EPYC).", "r²SCAN+rVV10 single point, 3 runs (20 atoms): from 16 s (20 k-points) to 37 s (16 k-points, spin-polarised) on 4 vCPUs (AMD EPYC), summing to 87 s.", "r²SCAN+rVV10 relaxation (20 atoms, 36 k-points, 10 steps): 6 s on one H100 GPU.", "r²SCAN+rVV10 relaxation (20 atoms, 60 k-points, 2 steps): 33 s on 4 vCPUs (AMD EPYC 9R45).", "r²SCAN+rVV10 single point with band energies (20 atoms, 48 k-points, bands at 75 k-points): 28 s on 16 vCPUs (AMD EPYC).", "r²SCAN+rVV10 single point with band energies (20 atoms, 48 k-points, bands at 12 k-points): 55 s on 4 vCPUs (Intel Xeon Platinum 8488C).", "r²SCAN+rVV10+SOC single point with band energies (20 atoms, 20 k-points, bands at 14 k-points): 4 s on one H100 GPU.", "Together these used 20 vCPU-minutes and 9 s of an H100."]}}